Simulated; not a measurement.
{"formula": "Mg5NbIr6", "space_group": "Immm", "property": "plasma frequency and Fermi velocity", "method": {"name": "r²SCAN", "program": "The DFT code and BoltzTraP2 26.3.1", "known_error": "In our tests on 28 metals, its plasma frequencies missed the measured ones by 13% in the median and were mostly too high, most of all in the magnets Fe and FeSn, at 1.7 and 2.6 times the measured."}, "notes": ["BoltzTraP2 interpolated the bands from 1331 irreducible k-points. The sums over the Fermi surface are at 300 K, without spin–orbit coupling. The plasma frequency is Drude's, unscreened. All electrons are taken to have one mean free path λ, which isn't calculated. Correlations that make electrons heavier are left out."], "values": {"plasma_frequency_eV": 5.25, "rms_fermi_velocity_1e5_m_per_s": 6.88, "resistivity_times_mean_free_path_1e-16_ohm_m2": 13.2, "lowest_plasma_frequency_eV": 4.58, "highest_plasma_frequency_eV": 5.58, "resistivity_times_mean_free_path_along_best_axis_1e-16_ohm_m2": 11.7, "resistivity_times_mean_free_path_along_worst_axis_1e-16_ohm_m2": 16.2}, "structure": {"cell": {"a": 4.385, "b": 6.235, "c": 13.116}, "sites": [["Mg", "2a", 0, 0, 0], ["Mg", "4i", 0, 0, 0.3305], ["Mg", "4j", 0.5, 0, 0.1672], ["Nb", "2d", 0.5, 0, 0.5], ["Ir", "4h", 0, 0.2472, 0.5], ["Ir", "8l", 0, 0.2521, 0.1644]], "relaxed_in": "r²SCAN", "starting_structure": "a calculated one from the Alexandria database"}, "ground_state": {"method": "r²SCAN", "program": "dft", "energy_above_hull_meV_per_atom": 20, "magnetic_order": "none"}, "notes_on_the_results": {"notes": ["The plasma frequency is 5.58 eV along a, 5.55 along b and 4.58 along c, with a root mean square of 5.25. On their own k-mesh, these sums have 0.33 states per eV and atom at the Fermi level.", "The resistivity times λ is 11.7 × 10⁻¹⁶ Ω m² along a, 12.6 along b and 16.2 along c, with a harmonic mean of 13.2."]}, "run_times": {"this_property": ["r²SCAN single point with band energies, 8 runs (12 atoms, 243 k-points): from 11 s (bands at 77 k-points) to 43 s (bands at 320 k-points) on 16 vCPUs (Intel Xeon), summing to 3.7 min.", "BoltzTraP2, band interpolation and Boltzmann transport, 4 runs (12 atoms, 6 bands): from 8 s (77 irreducible k-points) to 21 s (1,331 irreducible k-points) on 4 vCPUs (Intel Xeon), summing to 48 s.", "Together these used 62 vCPU-minutes."]}}